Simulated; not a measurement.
{"formula": "TiCuGa", "space_group": "P6_3/mmc", "property": "relaxed structure and formation energy", "method": {"name": "r²SCAN", "program": "dft", "known_error": "On alloys and other crystals with few anions or none in our tests, it missed measured formation enthalpies by 0.05 eV per atom and volumes by 1.5% on average. Its competing phases and elements may have used one too. Put on one zero, their energies agreed within 0.13 meV per atom in nine of ten, but about one magnetic run in fifty ended in another state."}, "notes": ["A learned potential took the relaxation's first steps, and DFT finished it. No distortion of lower symmetry was looked for, except any that an order of spins or orbitals brings, so the crystal may be unstable against one.", "The hull is built from a list of measured and predicted phases of these elements, in the same method. Most of those were relaxed by a learned potential and then loosely by DFT, which in a few left the potential's cell as it was.", "In our tests the cohesive energies of 22 transition metals missed by 0.4 eV per atom on average, and a compound carries its elements' errors in proportion.", "The states at the Fermi level are averaged over about 0.1 eV.", "The formation energy is relative to ω-Ti (lower in r²SCAN than its usual form), fcc Cu and α-Ga.", "r²SCAN can give a metal moments that are too large, or that the real one lacks, and can choose the wrong order."], "values": {"formation_energy_eV_per_atom": -0.379, "energy_above_hull_meV_per_atom": 0, "cohesive_energy_eV_per_atom": 4.19, "band_gap_eV": 0.0, "states_at_fermi_level_per_eV_per_atom": 0.61, "unenhanced_sommerfeld_coefficient_mJ_per_K2_per_mol_of_atoms": 1.43, "density_g_per_cm3": 6.98, "volume_Å3_per_atom": 14.35, "magnetic_order": "antiferromagnetic", "kind_of_order_is_decided_in_this_method": true, "net_moment_μB_per_formula_unit": 0.0, "dimensions_of_bonding": 3, "is_polar": false, "nearest_neighbours_Å": {"Cu–Ga": 2.4, "Ti–Cu": 2.8}, "neighbours": {"Ti": "6 Cu at 2.80 Å, 6 Ga at 2.80 Å and 2 Ti at 2.87 Å", "Cu": "5 Ga (3 at 2.40 and 2 at 2.87 Å) and 6 Ti at 2.80 Å", "Ga": "5 Cu (3 at 2.40 and 2 at 2.87 Å) and 6 Ti at 2.80 Å"}, "shortest_distances_of_other_pairs_Å": {"Cu–Cu": 3.75, "Ga–Ga": 3.75}, "lowest_mixture_of_other_formulas": [{"formula": "Cu2TiGa", "space_group": "Fm-3m", "share_of_atoms": 0.667, "formation_energy_eV_per_atom": -0.265, "structure_is_from": "the Materials Project"}, {"formula": "TiGa", "space_group": "P4/mmm", "share_of_atoms": 0.333, "formation_energy_eV_per_atom": -0.527, "structure_is_from": "the Materials Project"}], "energy_above_that_mixture_meV_per_atom": -27}, "structure": {"cell": {"a": 4.159, "c": 5.748}, "sites": [["Ti", "2a", 0, 0, 0], ["Cu", "2c", "1/3", "2/3", 0.25], ["Ga", "2d", "1/3", "2/3", 0.75]], "relaxed_in": "r²SCAN", "before_relaxation": {"source": "a calculated one from the Alexandria database", "space_group": "P6_3/mmc", "cell": {"a": 4.218, "c": 5.698}, "sites": [["Ti", "2a", 0, 0, 0], ["Cu", "2c", "1/3", "2/3", 0.25], ["Ga", "2d", "1/3", "2/3", 0.75]]}}, "notes_on_the_results": {"notes": ["Learned potentials relaxed some other structures of this formula and put them higher, and DFT didn't calculate them. The nearest is in space group P6/mmm, and is estimated to lie about 160 meV per atom higher.", "The relaxed crystal is itself among the listed phases, one built by analogy with a form of HfCuGa."]}, "run_times": {"relaxation_and_ground_state": ["The learned potential PET-MAD, first guess at the structure, which DFT may not use (6 atoms): 15 s on 4 vCPUs (AMD EPYC).", "r²SCAN single point, 7 runs (6 atoms): from 7 s (144 k-points, spin-polarised) to 19 s (1,296 k-points, spin-polarised) on 4 vCPUs, summing to 82 s.", "r²SCAN single point, 4 runs (spin-polarised): from 12 s (12 atoms, 350 k-points, light settings) to 36 s (24 atoms, 252 k-points, light settings) on 16 vCPUs (AMD EPYC), summing to 78 s.", "r²SCAN relaxation, 2 runs (spin-polarised): 12 s (6 atoms, 567 k-points, 5 steps) and 27 s (12 atoms, 648 k-points, 4 steps) on 16 vCPUs (AMD EPYC).", "r²SCAN single point, 2 runs (spin-polarised, light settings): 50 s (6 atoms, 700 k-points) and 2.7 min (12 atoms, 400 k-points) on 4 vCPUs (AMD EPYC).", "r²SCAN single point, 2 runs (12 atoms, spin-polarised, light settings): 39 s (432 k-points) and 43 s (350 k-points) on 16 vCPUs (AMD EPYC).", "r²SCAN single point with band energies (12 atoms, 648 k-points, bands at 238 k-points, spin-polarised): 32 s on 16 vCPUs (AMD EPYC).", "Together these used 82 vCPU-minutes."]}}